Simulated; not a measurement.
{"what": "The passage of one Sr atom through monolayer 1H-WS₂ with one W vacancy.", "series": ["Metals through monolayer 1H-WS₂ with one W vacancy (the metal changes)", "Sr through openings in monolayer 1H-WS₂ (the opening changes)", "Sr through sheets with one metal vacancy (the sheet changes)"], "method": "Plane-wave PAW DFT in our DFT code, with a smooth cutoff about 330 eV, Gaussian smearing of 0.01 eV, a dipole correction and a search for lower electronic states at each minimum and top. Structures, and every value that names no other method, are from r²SCAN+rVV10 on Γ alone, at its own lattice constant. The values of HSE06+rVV10, rev-vdW-DF2, RPBE are single points at those structures, and not their own minima or saddles. HSE06's rVV10 has our DFT code's own fitted damping. RPBE has no dispersion. Each value under energies includes the change that r²SCAN+rVV10 gave on a Γ-centred 3×3 k-mesh. The periodic cell is neutral, with one guest, and the sheet free-standing, with no substrate, metal film or field. Energies are static, with no zero-point or thermal terms, and with collinear spin and no spin–orbit coupling.", "search": "The learned potential PET-MAD-S 1.6 proposed the structures: it dropped the atom on up to ten spots of each face (or of one, where they're alike) and put it at 16 random places in the sheet, all within 2.4 Å of the defect's middle, and relaxed 2 ways through, of which 1 had its minima relaxed in DFT. The minima and tops given here were then relaxed in r²SCAN+rVV10, with every atom free and the cell fixed, the tops by a climbing elastic band. The atom was also dropped into the widest channel in r²SCAN+rVV10 itself. The path is the lowest over all those hops, which may be joined through copies by symmetry. Hops that looked far lower than the highest weren't climbed. No path was tried on which the atom stays behind in place of one of the sheet's, so a lower route may exist.", "lab_check": "The barriers are unchecked, as we found no measured one for a metal's passage through a known opening. Against related measurements, mostly on supported sheets or bulk crystals, r²SCAN+rVV10 missed two of our marks. Taking a top under the free atom's energy plus 0.3 eV as passable, it gave 4 of 5 reported outcomes (3 of them inferred with DFT's help), but not the only one that was blocked, Au at bilayer silica. For K on graphene it gave a binding 46% (0.46 eV) stronger, and a height just over 7% lower, than those on graphite, against marks of 25% and 7%. It met our marks on 6 bond lengths in graphene's holes (1.2% off on average; 4 are EXAFS fits of N-doped carbon powders) and on adatoms' sites and magnetism (5 of 6 right, but not Co's site).", "known_errors": "The search can miss a lower path or minimum. A second one, with other random starts and twice the effort, moved 5 of 58 random cases' barriers by over 0.1 eV: one down by 0.4 eV (53%), and four up by 8 to 14%. Another learned potential led DFT to a barrier over 0.1 eV lower in 2 of 27 (by 4 to 5%), and to such a deeper minimum in 1 of 28 (by 7% of its binding). Cells about twice as large moved 10 barriers by 0.05 eV on average (1.5% of their mean, but 45% of the smallest), and their binding energies by up to 7%, though the cases that depend most on the k-mesh weren't among them. In 4 cases VASP, on the same structures, differed by up to 0.02 eV in the barrier (at most 8%) and up to 0.13 eV in the binding energy (29% of that one).", "definitions": "A minimum counts if the guest has pulled none of the sheet's atoms from its place and lies within 3.2 Å of the defect's axis, or else only where no other was found. A landing is the lowest such one that an atom dropped from that side relaxed into, which can lie within the sheet, or at which the proposed paths stopped at over 2.1 Å from the middle on that side, if the way from there has the same top. A barrier is the path's top over that landing, so it leaves out the energy to get away again afterwards. The binding energy is the free atom's and the empty sheet's, less that of the deepest minimum that counts, which needn't lie on the path. A height is over the sheet's middle plane, as that lies about the atom. The solid metal is fcc Sr.", "empty_sheet": {"cell": "W26S54", "unstrained_lattice_constant_A": 3.17, "faces_are_alike": true, "widest_straight_channel_radius_to_the_nuclei_A": 1.91, "cell_moment_muB": {"r²SCAN+rVV10": 0.0, "HSE06+rVV10": 0.0, "rev-vdW-DF2": 0.0, "RPBE": 0.0}, "highest_filled_and_lowest_empty_level_from_the_upper_vacuum_eV": {"r²SCAN+rVV10": [-5.85, -5.22], "HSE06+rVV10": [-6.18, -5.13]}, "about": "This is the lowest form that was found from starts near the plain cut. One whose atoms have hopped to other sites could be lower.", "largest_move_as_the_opening_relaxed_A": 0.09}, "free_atom_moment_muB": {"r²SCAN+rVV10": 0.0, "HSE06+rVV10": 0.0, "rev-vdW-DF2": 0.0, "RPBE": 0.0}, "outcome": "In r²SCAN+rVV10 the opening holds the atom 3.8 eV more tightly than the perfect sheet does, so getting away costs more than passing.", "energies": {"barrier_from_above_eV": {"r²SCAN+rVV10": 1.36, "HSE06+rVV10": 1.1, "rev-vdW-DF2": 1.26, "RPBE": 1.38}, "binding_energy_eV": {"r²SCAN+rVV10": 5.02, "HSE06+rVV10": 5.05, "rev-vdW-DF2": 4.32, "RPBE": 3.72}, "top_over_the_free_atom_eV": {"r²SCAN+rVV10": -3.66, "HSE06+rVV10": -3.95, "rev-vdW-DF2": -3.06, "RPBE": -2.34}, "deepest_minimum_over_the_solid_metal_eV": {"r²SCAN+rVV10": -3.04}, "top_over_the_solid_metal_eV": {"r²SCAN+rVV10": -1.68}, "deepest_minimum_over_an_adatom_on_the_perfect_sheet_eV": {"r²SCAN+rVV10": -3.76, "HSE06+rVV10": -4.01, "rev-vdW-DF2": -3.47, "RPBE": -3.49}, "top_over_an_adatom_on_the_perfect_sheet_eV": {"r²SCAN+rVV10": -2.4, "HSE06+rVV10": -2.91, "rev-vdW-DF2": -2.21, "RPBE": -2.11}}, "agreement": {"barrier_from_above": "The 4 functionals span 0.28 eV (21% of r²SCAN+rVV10's value), and agree on the sign.", "binding_energy": "The 4 functionals span 1.33 eV (26% of r²SCAN+rVV10's value), and agree on the sign.", "top_over_the_free_atom": "The 4 functionals span 1.61 eV (44% of r²SCAN+rVV10's value), and agree on the sign."}, "rates": {"about": "log₁₀ of the passages a second of an atom at the upper landing, by Arrhenius's law with an assumed, and not calculated, attempt frequency of 10¹³ per second. It leaves out getting away on the far side, and the atom's leaving by easier ways.", "at_100_C": {"r²SCAN+rVV10": -5.4, "HSE06+rVV10": -1.9, "rev-vdW-DF2": -4.0, "RPBE": -5.6, "spread_in_decades": 3.8}, "at_400_C": {"r²SCAN+rVV10": 2.8, "HSE06+rVV10": 4.8, "rev-vdW-DF2": 3.6, "RPBE": 2.7, "spread_in_decades": 2.1}}, "landing_from_above": {"height_A": 3.34, "nearest_neighbours_A": {"S": [2.71, 2.71, 2.71]}, "guest_hirshfeld_moment_muB": 0.0, "guest_bader_charge_e": 1.56, "largest_move_of_a_sheet_atom_A": 0.3, "cell_moment_muB": {"r²SCAN+rVV10": 0.0, "HSE06+rVV10": 0.0, "rev-vdW-DF2": 0.0, "RPBE": 0.0}, "highest_filled_and_lowest_empty_level_from_the_upper_vacuum_eV": {"r²SCAN+rVV10": [-4.26, -3.88], "HSE06+rVV10": [-4.52, -3.75]}}, "top_of_the_path": {"height_A": 1.91, "nearest_neighbours_A": {"S": [2.59, 2.59, 2.6], "W": [3.75, 3.75]}, "guest_hirshfeld_moment_muB": 0.0, "guest_bader_charge_e": 1.49, "largest_move_of_a_sheet_atom_A": 0.87, "cell_moment_muB": {"r²SCAN+rVV10": 0.0, "HSE06+rVV10": 0.0, "rev-vdW-DF2": 0.0, "RPBE": 0.0}, "highest_filled_and_lowest_empty_level_from_the_upper_vacuum_eV": {"r²SCAN+rVV10": [-5.04, -4.66], "HSE06+rVV10": [-5.23, -4.56]}, "energy_of_bending_the_sheet_alone_eV": 2.59}, "path": {"about": "From above to below, in r²SCAN+rVV10, without the finer mesh. Energies count from the landing from above, and the images' include the smearing's entropy.", "steps": [{"minimum_eV": 0.0, "height_A": 3.34, "nearest_neighbours_A": {"S": [2.71, 2.71, 2.71]}}, {"hop": "climbed", "top_eV": 1.37, "images_height_A": [3.34, 2.99, 1.91, 1.19, 0.61, 0.35, -0.0], "images_eV": [0.0, 0.37, 1.37, 0.97, 0.31, 0.19, 0.18], "images_cell_moment_muB": [0.0, 0.0, 0.0, 2.0, 2.0, 2.0, 2.0]}, {"minimum_eV": 0.18, "height_A": -0.0, "nearest_neighbours_A": {"S": [2.71, 2.71, 2.71, 2.71, 2.71, 2.71], "W": [3.33, 3.33, 3.33, 3.33, 3.33, 3.33]}}, {"hop": "a copy of another by symmetry", "top_eV": 1.37, "images_height_A": [0.0, -0.35, -0.61, -1.19, -1.91, -2.99, -3.34], "images_eV": [0.18, 0.19, 0.31, 0.97, 1.37, 0.37, 0.0], "images_cell_moment_muB": [2.0, 2.0, 2.0, 2.0, 0.0, 0.0, 0.0]}, {"minimum_eV": 0.0, "height_A": -3.34, "nearest_neighbours_A": {"S": [2.71, 2.71, 2.71]}}], "crosses_this_far_from_the_axis_A": 0.0}, "structures": {"about": "Cartesian positions in Å, from r²SCAN+rVV10, of the guest and of 24 of the sheet's atoms about its way.", "cell": [[14.265, 8.236, 0.0], [-14.265, 8.236, 0.0], [0.0, 0.0, 17.0]], "empty": ["W 3.18 -0.07 0.00", "S -3.12 1.80 1.54", "S -3.12 1.80 -1.54", "S 1.66 -0.96 1.56", "S 1.66 -0.96 -1.56", "W -1.53 2.79 0.00", "S 0.00 1.92 1.56", "S 0.00 1.91 -1.56", "S -1.59 4.62 1.56", "S -1.59 4.62 -1.56", "W 1.53 2.79 0.00", "S 3.12 1.80 1.54", "S 3.12 1.80 -1.54", "S 1.59 4.62 1.56", "S 1.59 4.62 -1.56", "W -1.65 -2.72 0.00", "S 0.00 -3.61 1.54", "S 0.00 -3.61 -1.54", "W 1.65 -2.72 0.00", "S -4.80 -0.94 1.56", "S -4.80 -0.94 -1.56", "W -3.18 -0.07 0.00", "S -1.66 -0.96 1.56", "S -1.66 -0.96 -1.56"], "landing_from_above": ["Sr 0.00 -0.06 3.41", "W 3.24 -0.01 0.03", "S -3.19 1.82 1.59", "S -3.13 1.82 -1.52", "S 1.80 -1.03 1.63", "S 1.64 -0.95 -1.47", "W -1.58 2.79 0.07", "S 0.00 2.07 1.74", "S 0.00 1.75 -1.32", "S -1.60 4.66 1.59", "S -1.58 4.58 -1.54", "W 1.58 2.79 0.07", "S 3.19 1.82 1.59", "S 3.13 1.82 -1.52", "S 1.60 4.66 1.59", "S 1.58 4.58 -1.54", "W -1.71 -2.75 -0.02", "S 0.00 -3.58 1.50", "S 0.00 -3.58 -1.55", "W 1.71 -2.75 -0.02", "S -4.84 -0.94 1.56", "S -4.79 -0.92 -1.57", "W -3.24 -0.01 0.03", "S -1.80 -1.03 1.63", "S -1.64 -0.95 -1.47"], "top_of_the_path": ["Sr -0.07 0.04 2.22", "W 3.30 -0.09 0.00", "S -3.27 1.89 1.76", "S -3.05 1.76 -1.34", "S 2.14 -1.24 1.72", "S 1.72 -0.99 -1.48", "W -1.62 2.86 0.28", "S 0.02 2.62 2.06", "S 0.02 1.69 -0.93", "S -1.65 4.83 1.62", "S -1.57 4.51 -1.48", "W 1.57 2.91 0.18", "S 3.19 1.77 1.58", "S 3.04 1.80 -1.48", "S 1.66 4.82 1.59", "S 1.55 4.58 -1.54", "W -1.74 -2.81 0.18", "S 0.06 -3.65 1.58", "S -0.04 -3.54 -1.48", "W 1.73 -2.82 0.00", "S -5.01 -0.98 1.62", "S -4.69 -0.90 -1.48", "W -3.29 -0.02 0.28", "S -2.26 -1.33 2.06", "S -1.45 -0.86 -0.94"]}, "run_times": ["relaxation with r²SCAN+rVV10 in our DFT code (3 atoms): 5 s on 8 vCPUs (AMD EPYC).", "starting structures, relaxed by the learned potential PET-MAD-S 1.6 (80 atoms): 46 s on 4 vCPUs (AMD EPYC).", "r²SCAN+rVV10 relaxations in our DFT code, with searches for lower electronic states, 25 runs (80 to 81 atoms): 65 to 340 s each on 16 vCPUs (AMD EPYC, AMD EPYC 9755, Intel Xeon).", "a search for resting places and paths, by the learned potential PET-MAD-S 1.6 (81 atoms): 577 s on 8 vCPUs (AMD EPYC).", "r²SCAN+rVV10 climbing elastic band in our DFT code, with a search for lower electronic states at its top (81 atoms): 621 s on 16 vCPUs (AMD EPYC).", "single points in our DFT code, with searches for lower electronic states, by r²SCAN+rVV10, rev-vdW-DF2, RPBE, 4 runs (1 to 81 atoms): 48 to 1,011 s each on 16 vCPUs (AMD EPYC, Intel Xeon).", "HSE06+rVV10 single point in our DFT code, started from r²SCAN+rVV10's, with searches for lower electronic states, 2 runs (81 atoms): 43 to 44 s each on one H100.", "single points in our DFT code, with searches for lower electronic states, by r²SCAN+rVV10 (80 atoms): 154 s on 16 vCPUs (Intel Xeon).", "HSE06+rVV10 single point in our DFT code, started from r²SCAN+rVV10's, with searches for lower electronic states, 2 runs (1 to 80 atoms): 14 to 31 s each on one H200.", "r²SCAN+rVV10 relaxation of the solid metal in our DFT code (1 atoms): 120 s on 8 vCPUs (AMD EPYC)."]}